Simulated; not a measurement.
{"formula": "La2Ir4Ge3P", "space_group": "P-4m2", "property": "electric field gradients and quadrupole couplings", "method": {"name": "r²SCAN", "program": "dft", "known_error": "These runs use's own PAW data, which differ from the ground state's."}, "notes": ["The gradients are for atoms at rest. Vzz is the tensor's principal value of largest size. A coupling is the size of eQVzz/h, for the isotope's tabulated quadrupole moment Q (Stone, IAEA, INDC(NDS)-0833, 2021). A site's number counts its element's sites in the structure's order.", "Spin–orbit coupling is left out, which can move the gradients at and beside Ir. In our tests it moved some heavy elements' by next to nothing, and Bi's in Bi₂Se₃ by over half."], "caution": "Some of these results are doubtful; see the notes after them.", "values": {"sites": {"La": {"Vzz_1e21_V_per_m2": -2.05, "asymmetry": 0.09, "isotope": "139La", "quadrupole_coupling_size_MHz": 10.2, "highest_NQR_line_MHz": 2.18}, "Ir1": {"Vzz_1e21_V_per_m2": 3.15, "asymmetry": 0.0, "Vzz_axis": "along c", "isotope": "191Ir", "quadrupole_coupling_size_MHz": 62.1, "highest_NQR_line_MHz": 31.1}, "Ir2": {"Vzz_1e21_V_per_m2": 4.06, "asymmetry": 0.0, "Vzz_axis": "along c", "isotope": "191Ir", "quadrupole_coupling_size_MHz": 80.2, "highest_NQR_line_MHz": 40.1}, "Ir3": {"Vzz_1e21_V_per_m2": 9.4, "asymmetry": 0.25, "Vzz_axis": "at right angles to c", "isotope": "191Ir", "quadrupole_coupling_size_MHz": 185, "highest_NQR_line_MHz": 93.6}, "Ge1": {"Vzz_1e21_V_per_m2": -7.9, "asymmetry": 0.0, "isotope": "73Ge", "quadrupole_coupling_size_MHz": 37.4, "highest_NQR_line_MHz": 6.24}, "Ge2": {"Vzz_1e21_V_per_m2": -3.82, "asymmetry": 0.04, "isotope": "73Ge", "quadrupole_coupling_size_MHz": 18.1, "highest_NQR_line_MHz": 3.02}, "P": {"Vzz_1e21_V_per_m2": -2.37, "asymmetry": 0.0}}}, "structure": {"cell": {"a": 4.298, "c": 9.937}, "sites": [["La", "2g", 0, 0.5, 0.2608], ["Ir", "1a", 0, 0, 0], ["Ir", "1b", 0.5, 0.5, 0], ["Ir", "2g", 0, 0.5, 0.615], ["Ge", "1c", 0.5, 0.5, 0.5], ["Ge", "2g", 0, 0.5, 0.8681], ["P", "1d", 0, 0, 0.5]], "relaxed_in": "r²SCAN", "starting_structure": "a calculated one from the Alexandria database"}, "ground_state": {"method": "r²SCAN", "program": "dft", "energy_above_hull_meV_per_atom": 2, "magnetic_order": "none"}, "notes_on_the_results": {"notes": ["By Löwdin's projections in the DFT code, Ir1's d orbitals hold 8.07 electrons, and dxy + dx²−y² − (dxz + dyz)/2 − dz² is −0.23, with z along the axis of Vzz; Ir2's d orbitals hold 8.07 electrons, and dxy + dx²−y² − (dxz + dyz)/2 − dz² is −0.21, with z along the axis of Vzz; Ir3's d orbitals hold 8.07 electrons, and dxy + dx²−y² − (dxz + dyz)/2 − dz² is +0.06, with z along the axis of Vzz. These counts move charge from anions to cations, so they compare only between sites with like neighbours, and to about 0.03 electron. A positive imbalance makes Vzz more positive, but uneven p orbitals, which aren't counted, often outweigh it.", "The gradient at Ir1, Ir2 and Ir3 is less sure than the known error says.", "At La, Ge1, Ge2 and P, a coarser mesh of k-points may change the gradient by up to a quarter, or by 0.04 × 10²¹ V/m² where it is small."]}, "run_times": {"this_property": ["r²SCAN single point with electric field gradients (10 atoms, 2,250 k-points): 3.1 min on 4 vCPUs (Intel Xeon).", "r²SCAN single point with electric field gradients on a coarser k-mesh as a check (10 atoms, 1,024 k-points): 68 s on 4 vCPUs (Intel Xeon).", "r²SCAN single point (10 atoms, 486 k-points): 42 s on 4 vCPUs (AMD EPYC).", "Together these used 20 vCPU-minutes."]}}